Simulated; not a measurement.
{"formula": "Ba4Pd2O", "space_group": "I4/mmm", "property": "Bader charges", "method": {"name": "r²SCAN, with Bader's analysis of the density", "program": "our DFT code", "known_error": "In our tests on over 100 crystals, our DFT code's and VASP's mean charges of an element differed by 0.01 e in the median, and by about 0.3 e at most, in perchlorates, where our DFT code's match a calculation with all the electrons."}, "notes": ["Sites are numbered by element in the order of the structure's list, and are given only where an element's atoms differ by 0.05 e or more.", "A Bader charge is not an oxidation state: in a salt it's usually smaller, and in an alloy it also counts how the atoms share the space.", "Our own script averages the atoms' charges, and gives any maximum of the density on a bond between two like atoms of a non-metal or metalloid to those atoms.", "Electrons between the atoms, as in an electride, count as an atom's unless the density has a maximum there."], "structure": {"cell": {"a": 5.21, "c": 16.55}, "sites": [["Ba", "4c", 0, 0.5, 0], ["Ba", "4e", 0, 0, 0.1783], ["Pd", "4e", 0, 0, 0.3676], ["O", "2a", 0, 0, 0]], "relaxed_in": "r²SCAN", "starting_structure": "a calculated one from the Alexandria database"}, "values": {"mean_charges_e": {"Ba": 1.19, "Pd": -1.64, "O": -1.48}, "charges_of_unlike_sites_e": {"Ba1": 1.22, "Ba2": 1.16}, "mean_basin_volumes_Å3": {"Ba": 29.9, "Pd": 44.5, "O": 15.8}}, "ground_state": {"method": "r²SCAN", "program": "our DFT code", "energy_above_hull_meV_per_atom": 79, "magnetic_order": "none"}, "run_times": {"this_property": ["Our DFT code, r²SCAN single point with Bader charges (7 atoms, 392 k-points): 13 s on 4 vCPUs (AMD EPYC)."]}}